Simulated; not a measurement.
{"formula": "C4H16Cl4CuN6", "space_group": "C2/c", "property": "Bader charges", "method": {"name": "r²SCAN+rVV10, with Bader's analysis of the density", "program": "our DFT code", "known_error": "In our tests on over 100 crystals, our DFT code's and VASP's mean charges of an element differed by 0.01 e in the median, and by about 0.3 e at most, in perchlorates, where our DFT code's match a calculation with all the electrons."}, "notes": ["Sites are numbered by element in the order of the structure's list, and are given only where an element's atoms differ by 0.05 e or more.", "A Bader charge is not an oxidation state: in a salt it's usually smaller, and in an alloy it also counts how the atoms share the space.", "Our own script averages the atoms' charges, and gives any maximum of the density on a bond between two like atoms of a non-metal or metalloid to those atoms.", "The remaining notes are on the crystal's structure and ground state.", "r²SCAN binds monovalent Cu in halides too weakly against divalent Cu and the metal, by 0.3 to 0.5 eV for each Cu atom in our tests against measurement. So it makes the real CuCl, CuBr and CuI unstable, and halides with less Cu too stable.", "Without a U, the gap in r²SCAN+rVV10 of a compound with moments on an open d shell can be several times too narrow.", "r²SCAN+rVV10 can choose the wrong magnetic order, or give one to a crystal that really has none."], "values": {"mean_charges_e": {"Cu": 0.96, "C": 1.08, "N": -1.31, "H": 0.32, "Cl": -0.64}, "charges_of_unlike_sites_e": {"C1": 0.33, "C2": 1.83, "H1": 0.04, "H2": 0.08, "H3": 0.47, "H4": 0.06, "H5": 0.48, "H6": 0.49, "H7": 0.48, "H8": 0.48}, "mean_basin_volumes_Å3": {"Cu": 13.8, "C": 6.5, "N": 15.0, "H": 4.2, "Cl": 31.5}}, "structure": {"cell": {"a": 11.037, "b": 7.779, "c": 15.532, "beta": 103.95}, "sites": [["Cu", "4e", 0, 0.1502, 0.25], ["C", "8f", 0.0399, 0.3732, 0.8554], ["C", "8f", 0.1619, 0.427, 0.0062], ["N", "8f", 0.0691, 0.3457, 0.9504], ["N", "8f", 0.1973, 0.3784, 0.0909], ["N", "8f", 0.2205, 0.4424, 0.4783], ["H", "8f", 0.0035, 0.5029, 0.8386], ["H", "8f", 0.032, 0.2814, 0.6746], ["H", "8f", 0.0313, 0.2429, 0.9742], ["H", "8f", 0.1221, 0.3534, 0.8289], ["H", "8f", 0.1493, 0.2843, 0.1134], ["H", "8f", 0.2026, 0.4077, 0.4135], ["H", "8f", 0.1972, 0.0965, 0.4818], ["H", "8f", 0.2537, 0.0377, 0.864], ["Cl", "8f", 0.0062, 0.0682, 0.1112], ["Cl", "8f", 0.2004, 0.2345, 0.2893]], "relaxed_in": "r²SCAN+rVV10", "starting_structure": "a measured one from the Crystallography Open Database"}, "ground_state": {"method": "r²SCAN+rVV10", "program": "our DFT code", "energy_above_hull_meV_per_atom": 116, "magnetic_order": "antiferromagnetic"}, "notes_on_the_results": {"notes": ["The remaining notes are on the crystal's structure and ground state.", "Its volume ends 6% smaller than in the measured structure from which it began. The calculation leaves out thermal and zero-point expansion."]}, "run_times": {"this_property": ["Our DFT code, r²SCAN+rVV10 single point with Bader charges (62 atoms, 72 k-points, spin-polarised): 2.1 min on 16 vCPUs (AMD EPYC)."]}}